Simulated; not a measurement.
{"formula": "MgTi2Ir5B2", "space_group": "P4/mbm", "property": "Bader charges", "method": {"name": "r²SCAN, with Bader's analysis of the density", "program": "our DFT code", "known_error": "In our tests on over 100 crystals, our DFT code's and VASP's mean charges of an element differed by 0.01 e in the median, and by about 0.3 e at most, in perchlorates, where our DFT code's match a calculation with all the electrons."}, "notes": ["Sites are numbered by element in the order of the structure's list, and are given only where an element's atoms differ by 0.05 e or more.", "A Bader charge is not an oxidation state: in a salt it's usually smaller, and in an alloy it also counts how the atoms share the space.", "Our own script averages the atoms' charges, and gives any maximum of the density on a bond between two like atoms of a non-metal or metalloid to those atoms.", "Electrons between the atoms, as in an electride, count as an atom's unless the density has a maximum there.", "The values leave out spin–orbit coupling."], "caution": "The crystal's structure or ground state is in some doubt; see the notes after the results.", "values": {"mean_charges_e": {"Mg": 1.61, "Ti": 1.6, "Ir": -1.03, "B": 0.18}, "charges_of_unlike_sites_e": {"Ir1": -0.74, "Ir2": -1.11}, "mean_basin_volumes_Å3": {"Mg": 4.5, "Ti": 9.4, "Ir": 18.9, "B": 6.0}}, "structure": {"cell": {"a": 9.335, "c": 2.972}, "sites": [["Mg", "2a", 0, 0, 0], ["Ti", "4g", 0.1773, 0.6773, 0], ["Ir", "2c", 0, 0.5, 0.5], ["Ir", "8j", 0.0711, 0.2181, 0.5], ["B", "4g", 0.3748, 0.8748, 0]], "relaxed_in": "r²SCAN", "starting_structure": "a calculated one from the Alexandria database"}, "ground_state": {"method": "r²SCAN", "program": "our DFT code", "energy_above_hull_meV_per_atom": 76, "magnetic_order": "antiferromagnetic", "kind_of_order_is_decided_in_this_method": false}, "notes_on_the_results": {"notes": ["The remaining notes are on the crystal's structure and ground state.", "The magnetic order is undecided, since the lowest states are too close to rank with confidence. DFT often gives a metal weak moments that the real one lacks, so this one's may not be real."]}, "run_times": {"this_property": ["Our DFT code, r²SCAN single point with Bader charges (40 atoms, 176 k-points, spin-polarised): 4.7 min on 16 vCPUs (Intel Xeon)."]}}